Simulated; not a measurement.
{"formula": "Rb6CaBr8", "space_group": "R-3", "property": "effective masses", "method": {"name": "r²SCAN+rVV10 without spin–orbit coupling or phonons, as the bare bands' conductivity masses, averaged over each edge's carriers at 300 K", "program": "The DFT code and BoltzTraP2 26.3.1", "known_error": "We have no test on bands as narrow as its holes', whose masses depend strongly on the functional, and whose real carriers often hop as small polarons, while in our tests the electrons' masses of 12 semiconductors were 8% off HSE06's."}, "notes": ["A carrier's mass is the harmonic mean over directions.", "The distance to the next band is the least at one k-point, among the states within 0.1 eV of the edge.", "Values are capped at 50 mₑ. A heavier mass is only rough, and the interpolation's noise can make it far too light.", "Coordinates of k are in the reciprocal axes of the conventional cell.", "The remaining notes are on the crystal's structure and ground state.", "The gap of a halide in r²SCAN+rVV10 is typically 25 to 35% too narrow, by our tests."], "values": {"electron_mass_mₑ": 0.4, "electron_masses_by_direction_mₑ": {"in the ab plane": 0.41, "along c": 0.38}, "electron_density_of_states_mass_mₑ": 0.4, "effective_density_of_conduction_states_at_300_K_per_cm3": 6.2e+18, "conduction_bottom_at": "Γ", "distance_to_the_next_conduction_band_eV": 1.13, "hole_mass_mₑ": 15, "hole_masses_by_direction_mₑ": {"in the ab plane": 10, "along c": "over 50"}, "hole_density_of_states_mass_mₑ": 21, "effective_density_of_valence_states_at_300_K_per_cm3": 2.4e+21, "valence_top_at": "near k = (0.27, −0.21, 0.88)", "distance_to_the_next_valence_band_eV": 0.0}, "structure": {"cell": {"a": 9.901, "c": 19.779}, "sites": [["Rb", "18f", 0.0172, 0.4071, 0.9193], ["Ca", "3a", 0, 0, 0], ["Br", "6c", 0, 0, 0.3436], ["Br", "18f", 0.0084, 0.2458, 0.0832]], "relaxed_in": "r²SCAN+rVV10", "starting_structure": "a calculated one from the Alexandria database"}, "ground_state": {"method": "r²SCAN+rVV10", "program": "dft", "energy_above_hull_meV_per_atom": 26, "magnetic_order": "none"}, "notes_on_the_results": {"notes": ["The valence band comes within 0.02 eV of its top at Γ too.", "Holes, whose edge lies at a point near k = (0.27, −0.21, 0.88): 10.2 mₑ in the ab plane and 260 along c, with a harmonic mean of 14.9. Their band comes within 0.02 eV of that edge at Γ, where the gap counts as direct. Their density-of-states mass, with all bands and valleys, is 21.2 mₑ. At the edge's own wavevector, the next band lies 0.07 eV lower. Among the states within 0.1 eV of the edge, that vertical distance falls to zero."]}, "run_times": {"this_property": ["r²SCAN+rVV10 single point with band energies, 5 runs (15 atoms, 3×3×3 k-mesh): from 10 s (bands at 23 k-points) to 57 s (bands at 320 k-points) on 16 vCPUs, summing to 2.5 min.", "r²SCAN+rVV10 single point with band energies (15 atoms, 3×3×3 k-mesh, bands at 1 k-point): 15 s on 4 vCPUs (Intel Xeon).", "BoltzTraP2, band interpolation and Boltzmann transport (15 atoms, 10 bands, 244 irreducible k-points): 5 s on 4 vCPUs (AMD EPYC).", "Together these used 41 vCPU-minutes."]}}